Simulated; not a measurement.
{"formula": "Ba2MgB6O12", "space_group": "R-3", "property": "Seebeck coefficient against doping and temperature", "of": {"carriers": "holes"}, "method": {"name": "Boltzmann equation at a constant relaxation time, on r²SCAN's bands with spin–orbit coupling", "program": "The DFT code and BoltzTraP2 26.3.1"}, "notes": ["BoltzTraP2 interpolated the bands from 90 k-points that symmetry leaves distinct, and misses further points near the edges by about 2 meV.", "Each mass is that of one parabolic band with as many holes and the same conductivity or Seebeck coefficient.", "While one sign of carrier conducts, the coefficient depends on how the relaxation time changes with energy, and not on its length. The second set of values has scattering in proportion to the density of states, which in doped crystals missed measurements by more, nearly always falling short, and sometimes had the wrong sign.", "Doping only moves the Fermi level in the static crystal's bands, which is crude at 10²¹ per cm³. Phonon drag and polarons are left out, and whether the crystal can be so doped or so heated isn't calculated.", "The remaining notes are on the crystal's structure and ground state.", "The gap in r²SCAN is typically 20 to 30% too narrow, by our tests."], "caution": "Some of these results are doubtful; see the notes after them.", "values": {"net_doping_per_cm3": [1e+18, 1e+19, 1e+20, 1e+21], "seebeck_coefficient_microvolt_per_K": {"300 K": [732, 534, 335, 134], "600 K": [775, 577, 378, 177], "900 K": [800, 602, 403, 203]}, "seebeck_coefficient_with_scattering_by_density_of_states_microvolt_per_K": {"300 K": [722, 524, 326, 126], "600 K": [768, 569, 371, 170], "900 K": [795, 597, 398, 198]}, "seebeck_coefficient_by_axis_microvolt_per_K": {"a": {"300 K": [732, 534, 335, 134], "600 K": [775, 577, 378, 177], "900 K": [800, 601, 403, 202]}, "c": {"300 K": [749, 550, 352, 151], "600 K": [794, 596, 397, 197], "900 K": [829, 631, 432, 234]}}, "conductivity_over_relaxation_time_1e18_per_ohm_m_s": {"300 K": [0.0088, 0.088, 0.87, 8.1], "600 K": [0.0067, 0.067, 0.67, 6.1], "900 K": [0.0051, 0.051, 0.51, 4.7]}, "conductivity_over_relaxation_time_by_axis_1e18_per_ohm_m_s": {"a": {"300 K": [0.013, 0.13, 1.3, 12], "600 K": [0.0099, 0.099, 0.98, 9.0], "900 K": [0.0075, 0.075, 0.75, 6.9]}, "c": {"300 K": [0.00045, 0.0045, 0.045, 0.46], "600 K": [0.0004, 0.004, 0.04, 0.38], "900 K": [0.00034, 0.0034, 0.034, 0.32]}}, "fermi_level_below_the_valence_band_top_eV": {"300 K": [-0.17, -0.11, -0.05, 0.02], "600 K": [-0.38, -0.26, -0.14, -0.01], "900 K": [-0.61, -0.43, -0.25, -0.06]}, "conductivity_mass_in_electron_masses": {"300 K": [3.2, 3.2, 3.2, 3.5], "600 K": [4.2, 4.2, 4.2, 4.6], "900 K": [5.5, 5.5, 5.5, 6.0]}, "seebeck_mass_in_electron_masses": {"300 K": [6.4, 6.4, 6.3, 5.2], "600 K": [4.4, 4.4, 4.4, 3.9], "900 K": [3.6, 3.6, 3.6, 3.3]}, "highest_power_factor_over_relaxation_time_1e10_W_per_m_K2_s": {"300 K": 16, "600 K": 19, "900 K": 19}, "doping_at_that_power_factor_per_cm3": {"300 K": 6e+20, "600 K": 9e+20, "900 K": 1e+21}, "seebeck_coefficient_at_that_power_factor_microvolt_per_K": {"300 K": 185, "600 K": 191, "900 K": 203}, "gap_of_these_bands_eV": 6.1}, "structure": {"cell": {"a": 7.079, "c": 16.611}, "sites": [["Ba", "6c", 0, 0, 0.2114], ["Mg", "3a", 0, 0, 0], ["B", "18f", 0.0563, 0.2245, 0.5885], ["O", "18f", 0.005, 0.7674, 0.0794], ["O", "18f", 0.0534, 0.2153, 0.4113]], "relaxed_in": "r²SCAN", "starting_structure": "a measured one from the Crystallography Open Database"}, "ground_state": {"method": "r²SCAN", "program": "dft", "energy_above_hull_meV_per_atom": 0, "magnetic_order": "none"}, "notes_on_the_results": {"notes": ["The bands have a gap of 6.10 eV, against a gap of 6.10 eV without spin–orbit coupling.", "Within 0.3 eV of their top, the valence bands have maxima at a point near k = (0.36, 0.35, 0.18) (2 valleys) and at the zone-boundary point k = (0, 0.5, 1) (3 valleys, 0.18 eV lower). Here k is in the reciprocal axes of the conventional cell. Valleys with a barrier of under 15 meV between them count as one.", "The values without an axis are for grains of all orientations side by side. It can conduct under 5% as well along c as it does at best, so the coefficient there is of little use.", "The highest power factor is sought among the dopings of 10¹⁷ to 10²¹ per cm³ that give the coefficient the carriers' own sign, and leave the Fermi level within 0.5 eV of the gap. At 900 K it is still rising at one of those limits."], "on_the_method": {"known_error": "In our only tests with gaps over 1 eV in r²SCAN, on three oxides and TiCoSb, whose gaps reach 2.2 eV, it fell short of all 14 measured coefficients, typically by a third."}}, "run_times": {"this_property": ["r²SCAN+SOC single point with band energies, 3 runs (21 atoms, 50 k-points): from 12 s (bands at 19 k-points) to 30 s (bands at 77 k-points) on 16 vCPUs (AMD EPYC), summing to 60 s.", "BoltzTraP2, band interpolation and Boltzmann transport (21 atoms, 15 bands, 90 irreducible k-points): 7 s on 4 vCPUs (Intel Xeon).", "BoltzTraP2, band interpolation and search for valleys (21 atoms, 15 bands, 90 irreducible k-points): 2 s on 4 vCPUs (Intel Xeon).", "Together these used 17 vCPU-minutes."]}}